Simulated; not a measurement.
{"formula": "MgTeO4", "space_group": "P2_1/c", "property": "spin–orbit splittings at the band edges", "method": {"name": "r²SCAN with spin–orbit coupling", "program": "dft", "known_error": "In our tests on 11 semiconductors with no atom heavier than tellurium, r²SCAN's split-off energies were typically 5% under the measured ones (in Carrier and Wei, arXiv:cond-mat/0403409), while its gaps are usually too narrow, and its spin splittings have had only one test against measurement (Sakano et al., arXiv:1205.3005)."}, "notes": ["The bands, and so the gap, were made self-consistent with spin–orbit coupling, with no atom moved.", "The crystal has an inversion, which with time reversal keeps every level twofold, so no band's spins are split.", "The remaining notes are on the crystal's structure and ground state.", "The gap in r²SCAN is typically 20 to 30% too narrow, by our tests."], "values": {"r²SCAN_gap_without_the_coupling_eV": 2.18, "r²SCAN_gap_with_the_coupling_eV": 2.19, "valence_top_at": "Γ", "conduction_bottom_at": "Γ", "valence_spin_splitting_meV": 0, "valence_spin_splitting_coefficient_α_eV_Å": 0, "conduction_spin_splitting_meV": 0, "conduction_spin_splitting_coefficient_α_eV_Å": 0}, "structure": {"cell": {"a": 5.581, "b": 4.675, "c": 5.561, "beta": 112.76}, "sites": [["Mg", "2a", 0, 0, 0], ["Te", "2d", 0.5, 0, 0.5], ["O", "4e", 0.1787, 0.1785, 0.3665], ["O", "4e", 0.3539, 0.7196, 0.6717]], "relaxed_in": "r²SCAN", "starting_structure": "a calculated one from the Alexandria database"}, "ground_state": {"method": "r²SCAN", "program": "dft", "energy_above_hull_meV_per_atom": 0, "magnetic_order": "none"}, "notes_on_the_results": {"notes": ["Without the coupling, neither edge is a threefold level that lies clear of the other bands, so no split-off energy is given."]}, "run_times": {"this_property": ["r²SCAN+SOC single point with band energies (12 atoms, 64 k-points, with a search for the band edges over many further k-points): 9 s on 16 vCPUs (AMD EPYC)."]}}